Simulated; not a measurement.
{"formula": "Pd2ZrSn", "space_group": "Fm-3m", "property": "relaxed structure and ground state", "method": {"name": "vdW-DF2", "program": "VASP 6.6.1", "in_general": "The crystal is relaxed with density functional theory in VASP, a plane-wave PAW code, using vdW-DF2, a nonlocal van der Waals functional, with spin. DFT starts from a learned potential's guess (PET-MAD or PET-OMat) where that lies near the starting structure, and from the starting structure too where the guess goes far. A few collinear magnetic orders are tried wherever a moment survives, and the relaxation keeps the starting symmetry unless such an order lowers it. All this is at 0 K, for perfectly ordered crystals, without zero-point energy, spin–orbit coupling or a Hubbard U. VASP gives the energies, forces and stresses, and our own optimiser moves the atoms and the cell, with the stress corrected for the finite cutoff."}, "values": {"volume_Å3_per_atom": 19.84, "density_g_per_cm3": 8.84, "formation_energy_eV_per_atom": -0.567, "band_gap_eV": 0.0, "magnetic_order": "none"}, "structure": {"cell": {"a": 6.822}, "sites": [["Pd", "8c", 0.25, 0.25, 0.25], ["Zr", "4a", 0, 0, 0], ["Sn", "4b", 0.5, 0.5, 0.5]], "relaxed_in": "vdW-DF2", "starting_structure": "a calculated one from the Materials Cloud three-dimensional crystals database, as copied in the data set Massive Atomic Diversity", "before_relaxation": {"space_group": "Fm-3m", "cell": {"a": 6.542}, "sites": [["Pd", "8c", 0.25, 0.25, 0.25], ["Zr", "4a", 0, 0, 0], ["Sn", "4b", 0.5, 0.5, 0.5]]}}, "notes_on_the_results": {"notes": ["Relaxed Pd₂ZrSn: space group Fm-3m, 4 atoms in the primitive cell, 19.84 Å³ per atom, 8.84 g/cm³", "Neighbours: Pd has 4 Sn at 2.95 Å, 4 Zr at 2.95 Å and 6 Pd at 3.41 Å. Zr has 8 Pd at 2.95 Å and 6 Sn at 3.41 Å. Sn has 8 Pd at 2.95 Å and 6 Zr at 3.41 Å.", "Formation energy: −0.567 eV per atom, from fcc Pd (space group Fm-3m, ferromagnetic in vdW-DF2, unlike the real metal), hcp Zr (space group P6_3/mmc) and grey Sn (space group Fd-3m).", "Magnetism: no moments. No lower state came from starting with parallel spins.", "Band gap (vdW-DF2): none, so it is a metal. The density of states at the Fermi level, averaged over about 0.1 eV, is 0.47 per eV per atom."]}, "run_times": {"this_calculation": ["VASP, vdW-DF2 single point, 3 runs (4 atoms, light settings): from 20 s (4×4×4 k-mesh, spin-polarised) to 33 s (7×7×7 k-mesh, spin-polarised) on 16 vCPUs (AMD EPYC), summing to 77 s.", "The learned potential PET-OMat, finite-difference Hessian to precondition DFT's relaxation, 2 runs (4 atoms): 10 s each on 4 vCPUs (AMD EPYC).", "VASP, vdW-DF2 relaxation, 2 runs (4 atoms, 3 steps): 67 s (7×7×7 k-mesh) and 99 s (11×11×11 k-mesh) on 16 vCPUs (AMD EPYC).", "VASP, vdW-DF2 single point with band energies (4 atoms, 8×8×8 k-mesh, bands at 68 k-points): 57 s on 16 vCPUs (AMD EPYC).", "Together these used 81 vCPU-minutes."]}}